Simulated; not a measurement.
{"formula": "RbCuMnSe2", "space_group": "I-4m2", "property": "orbital make-up of the electronic states", "method": {"name": "r²SCAN, with Löwdin's projections of the states", "program": "our DFT code", "known_error": "In our tests on 61 crystals, our DFT code and VASP agreed within 0.05 eV on a centre and 1 point on a share nine times in ten, but another choice of orbitals often changes a share by 10 to 60% of itself, and typically moves a centre by 0.1 eV, or by 0.3 for an early metal's d and 0.7 for a metal's p."}, "notes": ["Our DFT code projects the states on free atoms' orbitals, made orthogonal by Löwdin's method, and our own script averages over energy, so counts and shares are approximate.", "A shell's centre is the mean energy of the middle 80% of its filled states, over all its element's atoms, and its marks are the means around their 10% and 90% points. Its count includes its share of the bonds, so a formally empty shell has one too.", "Energies are from the valence-band top, and states are counted down to −12 eV, or −17 for Rb 4p and Se 4p. A shell may have gaps between its marks, so its centre is a mean and needn't be a level. Weight in a distant band can pull a mark far out, and the centre too.", "The shares of the highest filled and the lowest empty state are means over any states that are degenerate with them. Those within 0.3 eV can differ, since a flatter band nearby can outweigh that state.", "These states are calculated without spin–orbit coupling, which would split Rb 4p and Se 4p.", "The remaining notes are on the crystal's structure and ground state.", "r²SCAN can choose the wrong magnetic order, or give one to a crystal that really has none."], "caution": "Some of these results are doubtful; see the notes after them.", "values": {"filled_shells": {"Rb 4p": {"electrons_per_atom": 6.0, "centre_eV": -11.55, "lower_mark_eV": -11.7, "upper_mark_eV": -11.4}, "Cu 3d": {"electrons_per_atom": 9.8, "centre_eV": -1.75, "lower_mark_eV": -3.3, "upper_mark_eV": -0.6}, "Mn 3d": {"electrons_per_atom": 5.4, "centre_eV": -2.69, "lower_mark_eV": -4.2, "upper_mark_eV": -0.8}, "Se 4p": {"electrons_per_atom": 5.1, "centre_eV": -3.07, "lower_mark_eV": -4.8, "upper_mark_eV": -0.6}}, "shares_within_0.3_eV_of_the_valence_band_top_percent": {"Se 4p": 47, "Cu 3d": 36, "Mn 3d": 14, "the rest": 3}, "shares_within_0.3_eV_of_the_conduction_band_bottom_percent": {"Mn 3d": 44, "Se 4p": 5, "Cu 3d": 1, "the rest": 50}, "shares_of_the_highest_filled_state_percent": {"Se 4p": 55, "Cu 3d": 34, "Mn 3d": 9, "the rest": 2}, "shares_of_the_lowest_empty_state_percent": {"Se 4p": 5, "the rest": 94}}, "structure": {"cell": {"a": 4.102, "c": 14.275}, "sites": [["Rb", "2a", 0, 0, 0], ["Cu", "2c", 0, 0.5, 0.25], ["Mn", "2d", 0, 0.5, 0.75], ["Se", "4e", 0, 0, 0.353]], "relaxed_in": "r²SCAN", "starting_structure": "a calculated one, made by putting other elements into a structure from the Materials Project or the Crystallography Open Database and relaxing it with the learned potential PET-OMat"}, "ground_state": {"method": "r²SCAN", "program": "our DFT code", "energy_above_hull_meV_per_atom": 0, "magnetic_order": "antiferromagnetic"}, "notes_on_the_results": {"notes": ["The highest energy at which Rb 4p holds most of the states is −11.40 eV, and the next band begins 6.10 eV above that.", "The rest of the states lies in shells that aren't named, such as most elements' outer s, or in no orbital, as between the atoms. At the conduction-band bottom it is so large that the named shells are a poor description. Most metals' empty p shells aren't projected on, so their neighbours' counts and shares take in part of that weight.", "The remaining notes are on the crystal's structure and ground state.", "Without a U, the gap in r²SCAN of a compound with moments on an open d shell can be several times too narrow."]}, "run_times": {"this_property": ["Our DFT code, r²SCAN single point with density of states (10 atoms, 5×5×5 k-mesh, 1,210-point k-mesh for the density of states, spin-polarised): 2.2 min on 16 vCPUs (Intel Xeon)."]}}